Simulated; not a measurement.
{"formula": "CdGa4As4S", "space_group": "R3m", "property": "self-trapping of a carrier as a small polaron", "of": {"carrier": "hole"}, "method": {"name": "r²SCAN supercell at one k-point, searched from several distortions in PBEsol, with the carrier's self-interaction avoided by taking its energy from an orbital of the distorted, neutral cell and its forces from a run with a twentieth of it", "program": "VASP 6.6.1, with our DFT code for the permittivities", "known_error": "In 34 cases in oxides and halides, of which only three were free holes, it agreed with measurement on whether a carrier traps itself."}, "notes": ["Only a few of the crystal's bonds and sites were distorted, so a trap elsewhere isn't ruled out."], "structure": {"cell": {"a": 4.02, "c": 49.762}, "sites": [["Cd", "3a", 0, 0, 0], ["Ga", "3a", 0, 0, 0.1997], ["Ga", "3a", 0, 0, 0.4016], ["Ga", "3a", 0, 0, 0.5984], ["Ga", "3a", 0, 0, 0.8006], ["As", "3a", 0, 0, 0.0521], ["As", "3a", 0, 0, 0.2492], ["As", "3a", 0, 0, 0.4512], ["As", "3a", 0, 0, 0.8502], ["S", "3a", 0, 0, 0.6447]], "relaxed_in": "r²SCAN", "starting_structure": "a calculated one from the Materials Project"}, "values": {"trapping_energy_eV": 0.0}, "ground_state": {"method": "r²SCAN", "program": "our DFT code", "energy_above_hull_meV_per_atom": 7, "magnetic_order": "none"}, "notes_on_the_results": {"notes": ["The supercell has 70 atoms, and its images lie 10.6 Å apart. In that cell, at one mean-value k-point, away from Γ, VASP relaxed five starting distortions with PBEsol, in which none bound the hole, and then the likeliest of them with r²SCAN. In r²SCAN, at that k-point, the undistorted cell's highest filled orbital is 69% on As and 28% on Ga, counting only what lies within spheres about the atoms.", "No self-trapped hole was found. From the likeliest starting structure it spread too far to count as localised in both functionals, even when the forces that it exerts on the atoms were artificially increased. So the trapping energy is given as 0. A large polaron, wider than the cell, isn't ruled out.", "A starting distortion around a single atom was calculated for As, Ga and S, and for no other element. A lower state may have been missed, since the starting structures covered two of the four sites of As and one of the four sites of Ga.", "The remaining notes are on the crystal's structure and ground state.", "At its size, the gap in r²SCAN is typically 20 to 40% too narrow, by our tests, and can be under half the real one."]}, "run_times": {"this_property": ["Our DFT code, r²SCAN single point (10 atoms, 49 k-points): 11 s on 4 vCPUs (AMD EPYC).", "Our DFT code, r²SCAN DFPT Γ-point phonons, permittivity and Born charges with their ground state (10 atoms, 121 k-points, 484-point k-mesh for the density and further k-points of its own for the field's response): 3.7 min on 16 vCPUs (AMD EPYC)."]}}